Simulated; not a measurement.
{"formula": "SrAg5", "space_group": "P6/mmm", "property": "optical response and colour of a metal", "method": {"name": "r²SCAN", "program": "dft", "known_error": "In our tests on 21 metals, its reflectance near 633 nm missed the measured one by 4 percentage points in the median, but by 19 to 28 in copper, TiN and AuAl₂, and in an earlier test by 38 in VN."}, "notes": ["The spectrum is that of independent particles, without local fields or spin–orbit coupling. The free electrons' damping isn't calculated, but taken as 0.1 eV. The transitions between bands are smeared by 0.1 eV, and their lifetimes, which would smooth peaks and dips, are left out.", "A reflectance is a flat surface's at normal incidence, and the colour is that of its mirror reflection in daylight. They and ε are means over polarisations. The film is free-standing and has that mean ε, and the sunlight is AM1.5G. The sphere is far smaller than the wavelength, and a value for a range is a mean over photon energy.", "r²SCAN puts the filled d bands of Ag too high, so any transitions from them begin too low, in a true metal by some tenths of an eV.", "The lowest plasmon is taken as the first energy at which ε₁ rises through zero with an ε₂ under 2, or under 5 if that zero is sharp. The strongest peak of energy loss can lie far higher."], "values": {"unscreened_plasma_energy_of_free_electrons_eV": 6.5, "least_unscreened_plasma_energy_over_polarisations_eV": 5.47, "polarisation_of_plasmon_and_onset": "along c", "lowest_plasmon_eV": 3.41, "interband_onset_eV": null, "width_of_clear_window_above_plasmon_eV": 0.0, "reflectance_percent": {"450 nm": 76, "550 nm": 81, "633 nm": 83, "650 nm": 83}, "permittivity_at_633_nm": {"ε1": -15, "ε2": 6.4}, "interband_ε2": {"0.5 eV": 23, "0.75 eV": 17, "1 eV": 18, "1.25 eV": 17, "1.5 eV": 15, "2 eV": 5.5, "3 eV": 1.6, "5 eV": 3.9}, "plasmonic_quality_−ε1/ε2_at_633_nm": 2.3, "colour_CIELAB": {"L*": 92, "a*": 0, "b*": 4, "C*": 4}, "sunlight_absorbed_by_an_opaque_piece_percent": 21, "daylight_through_a_10_nm_film_percent": 50, "width_of_hyperbolic_range_eV": 0.0, "absorption_of_a_small_sphere_in_water_um2_per_um3": {"400 to 700 nm": 57, "700 to 1350 nm": 3.1}, "mean_interband_ε2_from_800_to_2500_nm": 17}, "structure": {"cell": {"a": 5.705, "c": 4.604}, "sites": [["Sr", "1a", 0, 0, 0], ["Ag", "2c", "1/3", "2/3", 0], ["Ag", "3g", 0.5, 0, 0.5]], "relaxed_in": "r²SCAN", "starting_structure": "a measured one from the Crystallography Open Database"}, "ground_state": {"method": "r²SCAN", "program": "dft", "energy_above_hull_meV_per_atom": 0, "magnetic_order": "none"}, "notes_on_the_results": {"notes": ["The free electrons' plasma energy is 6.50 eV (5.5 across c and 8.2 along c). The plasmon is given for light polarised along c, where the crystal conducts best. With the transitions between bands, the lowest plasmon lies at 3.41 eV, where that polarisation's ε₁ rises through zero and ε₂, with the free electrons' part, is 1.1.", "Up to 8 eV, the mean ε₂ of the transitions between bands has a local peak of 4.6 at 4.4 eV. For light polarised along c, the ε₂ of the transitions between bands is already over 1 at 0.3 eV, the lowest energy that is looked at, so no onset is given. But it falls under 1 higher up. Counting only energies below 5 eV, it stays there longest from 1.82 eV, and that stretch ends at 3.42 eV. It stays under 1 from the plasmon up to 3.42 eV, which is a clear window of 0.00 eV, less than the transitions are smeared by.", "At 633 nm, by axis, ε is −14 + 8.7i across c and −16 + 1.8i along c. Depending on the polarisation, it reflects 77% across c and 95% along c, a contrast of 17 points by the unrounded values.", "Between 0.5 and 5 eV, a small sphere of it in water absorbs with its most prominent peak at 3.01 eV, where its cross-section for each volume is 241 μm² per μm³ and ε is −3.5 + 0.73i. The sphere's plasmon needs ε₁ near −3.5 and a small ε₂.", "From 3.76 eV to 4.50 eV, ε₁ is negative for one polarisation and positive for another, and that is the widest of several such stretches. But to count as hyperbolic it has to be larger in size than ε₂ in both, and no such range is 0.05 eV wide. Within that stretch it comes nearest at 4.06 eV, where ε is 1.3 + 4.1i across c and −1.0 + 3.2i along c."]}, "run_times": {"this_property": ["r²SCAN single point with independent-particle optics (6 atoms, 640 k-points, 43 empty bands): 13 min on 4 vCPUs (AMD EPYC)."]}}